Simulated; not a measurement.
{"title": "On AlN(0001), with three F for every four top Al atoms, one Al atom takes 1 HCOO in exchange for the surface's halide", "sort": "ligand exchange", "process": "A model of a step in thermal atomic layer etching. Materials and reagents are varied systematically, so this pair needn't be a known or workable etch.", "surface": "AlN(0001), with three F for every four top Al atoms. The reacting atom is one of the top Al atoms, chosen for its bonds to F. It starts with 3 N and 3 F as neighbours, of which no F is terminal.", "notation": "Each energy is that of its equation's right side less the left, so it's negative where energy is released. What isn't in square brackets is a gas.", "series": [{"series": "On fluorides and fluorinated surfaces, a metal atom takes 1 HCOO in exchange for the surface's halide", "what_changes": "the surface", "here": "AlN(0001), with three F for every four top Al atoms"}, {"series": "On AlN(0001), with three F for every four top Al atoms, one Al atom takes 1 of an anionic ligand in exchange for the surface's halide", "what_changes": "the ligand", "here": "HCOO"}, {"series": "On AlN(0001), with three F for every four top Al atoms, one Al atom takes one HCOO after another", "what_changes": "their number", "here": 1}], "method": {"slab": "The slab was cut from the bulk crystal, with 4 bilayers, and H on three in four of the back's N atoms, which fills its bands. The lowest 2 bilayers and those H are held. A search with a learned potential then led to a lower form of its top, which DFT confirmed and relaxed. For this record DFT relaxed all but the 76 held atoms of the slab's 152 (Al₆₄N₆₄H₁₂F₁₂), in a periodic cell of 12.42 by 12.42 Å at 120° (1.33 nm²) that is 30 Å high.", "dft": "Plane-wave PAW DFT in our DFT code, with a cutoff of 570 eV (around which the plane waves fade out), a 2×2 mesh of k-points shifted from Γ by 0.5 and 0.5 of a step, Gaussian smearing of 0.02 eV and a dipole correction. Each gas is one molecule in a box, at the same cutoff. Structures were converged on r²SCAN+rVV10's own forces, to 0.03 eV/Å unless a doubt says otherwise, by our optimiser, in which a learned potential only chooses the next point. Each energy is then a single point with a search for lower electronic states, magnetic ones included. The values in HSE06-D3(BJ), rev-vdW-DF2, RPBE and ωB97M-V are such single points on r²SCAN+rVV10's structures, and not those methods' own minima or saddles. RPBE has no dispersion term, so can put a state that dispersion binds, as it does a large adsorbed molecule, far too high.", "search": "Each changed surface was searched with the potential PET-MAD-S 1.6, learned from r²SCAN without spin, with D3(BJ) added, in 192 relaxations from random starts, short hot dynamics, ligands placed anew and hops of anions. Only forms in which every ligand is whole and bonded to the reacting atom, and no other metal atom has moved by over 1.6 Å, were counted. Molecules' shapes and spins were searched with the learned potential OrbMol-v2. DFT relaxed the lowest one or few of each, and its own lowest is given. A lower form may exist."}, "known_errors": ["This sort missed our check against the temperatures at which chlorosilanes and TiCl₄ begin to etch fluoride powders, which tests only an order. Over 17 cases, the energy of an atom's whole removal from one flat face in r²SCAN+rVV10 put 28 of 38 like pairs (74%) in the measured order, where the mark was 75% and chance gives 50%. Those cases rest on seven slabs, and no other ligand or sort of surface was tested.", "A search with twice the effort and another seed led DFT to a form of one of the changed surfaces over 0.1 eV lower in 11 of 46 repeated cases (by up to 1.33 eV). Those repeats were made without any deeper search. On halides, slabs with 1.5 to 2.1 times the atoms changed 12 cases' energies by 0.076 eV on average (2.1% of their mean size), and by at most 0.22. VASP, on the same structures and where it found the same total moments, changed 26 cases' energies by 0.035 eV on average (1.3% of their mean size), and by at most 0.18. A finer k-mesh changed 24 cases' energies by 0.007 eV on average (0.2% of their mean size), and by at most 0.08.", "With two or more ligands on the atom, one search alone can miss a far lower form. ", "Molecules and crystals passed our check of the changes between like cases, against measured or tabulated enthalpies, which include the vibrations that these energies lack. r²SCAN+rVV10's mean errors, with their shares of the enthalpies' mean size, were 0.17 eV (5%) for 19 sublimations of halides, 0.10 eV (9%) for 13 gaseous dimers and adducts, 0.31 eV (33%) for 9 gas reactions that each exchange two to four F for Cl (half of it from InF₃ alone) and 0.33 eV (35%) for 4 reactions that form gaseous acetylacetonates. In the first two groups its values mostly lie above the enthalpies. On r²SCAN+rVV10's structures the four shares were 4, 8, 50 and 52% in HSE06-D3(BJ); 11, 10, 39 and 46% in rev-vdW-DF2; 43, 42, 41 and 53% in RPBE; 4, 5, 35 and 24% in ωB97M-V.", "Energies are electronic ones, extrapolated to no smearing, with no zero-point, thermal or entropy terms and no spin–orbit coupling. They hold for this slab and coverage, and the slab's size wasn't varied for this case.", "These are differences between minima. No barrier was calculated, nor any decomposition of the ligands, and each gas is the one written molecule, though some would condense or form larger ones."], "doubts": ["Some of these results are doubtful; see the notes after them."], "values": [{"quantity": "energy to take up the last ligand from its acid", "definition": "[the starting surface] + HCOOH → [the surface with 1 HCOO on its Al atom and 1 F fewer] + HF", "eV": {"r²SCAN+rVV10": -1.58, "HSE06-D3(BJ)": -1.69, "rev-vdW-DF2": -1.31, "RPBE": -0.89, "ωB97M-V": -1.53}, "agreement": "The 4 methods with dispersion agree on the sign, and span 0.38 eV, or 24% of r²SCAN+rVV10's value. RPBE, without dispersion, has the same sign as r²SCAN+rVV10."}], "notes": ["With 1 HCOO, 5 of the surface's own F have gone to new sites, and that state's energy includes this, on which the methods can differ much."], "states": {"about": "All of these are r²SCAN+rVV10's, unless a key names another method. An atom's number is its place in the cell, and a bonded neighbour is any atom within about 1.3 times the sum of the covalent radii. A slab's gap and edges are those of the whole thin slab at its k-points, surface states and underside included, so they aren't the material's own. Those points omit Γ, so they can overstate even the slab's gap, and serve only to compare states. The dipole is the whole cell's, and is positive where its positive end is on top. Numbers differ from state to state. Positions are those of the reacting atom, its ligands and their bonded neighbours, or of the atoms around a vacancy, with the vacuum along +z.", "each": [{"state": "the starting surface", "formula": "Al₆₄N₆₄H₁₂F₁₂", "bonded_neighbours_Å": {"Al123": "N107 1.96, N109 1.96, N102 1.96, F149 2.02, F147 2.03, F141 2.03"}, "bonds_that_tie_it_to_the_surface_Å": {"Al123": [1.96, 1.96, 1.96, 2.02, 2.03, 2.03]}, "bader_charges_e": {"Al123": 2.57}, "gap_eV": {"r²SCAN+rVV10": 3.6, "HSE06-D3(BJ)": 4.09}, "band_edges_from_the_vacuum_eV": {"r²SCAN+rVV10": {"highest_filled": -8.65, "lowest_empty": -5.05}, "HSE06-D3(BJ)": {"highest_filled": -9.32, "lowest_empty": -5.23}}, "dipole_e_Å": -3.21, "positions_Å": "N102 6.21 7.08 14.36; N107 3.17 7.21 14.36; N109 4.58 4.52 14.36; Al123 4.66 6.27 15.23; F141 3.05 5.74 16.34; F147 5.00 7.93 16.34; F149 5.92 5.15 16.34"}, {"state": "the surface with 1 HCOO on its Al atom and 1 F fewer", "formula": "Al₆₄CH₁₃N₆₄O₂F₁₁", "other_starts_relaxed_by_dft_lie_higher_by_eV": [0.0, 0.0, 0.05], "bonded_neighbours_Å": {"Al123": "O154 1.81, N109 1.89, N102 1.89, N107 1.90"}, "bonds_that_tie_it_to_the_surface_Å": {"Al123": [1.89, 1.89, 1.9]}, "ligands'_bonds_to_metal_atoms_Å": ["HCOO: O152–Al127 1.81, O154–Al123 1.81"], "rise_from_its_starting_place_Å": -0.15, "bader_charges_e": {"Al123": 2.53, "O152": -1.37, "O154": -1.38, "sum over the ligands": -0.86}, "gap_eV": {"r²SCAN+rVV10": 3.62, "HSE06-D3(BJ)": 4.11}, "band_edges_from_the_vacuum_eV": {"r²SCAN+rVV10": {"highest_filled": -8.96, "lowest_empty": -5.33}, "HSE06-D3(BJ)": {"highest_filled": -9.62, "lowest_empty": -5.51}}, "dipole_e_Å": -3.42, "positions_Å": "N102 6.26 7.12 14.51; N107 3.08 7.18 14.41; N109 4.63 4.55 14.42; Al123 4.64 6.33 15.07; Al127 3.12 8.96 15.06; O152 3.30 8.65 16.83; C153 3.80 7.64 17.40; O154 4.42 6.69 16.84; H155 3.70 7.59 18.49"}, {"state": "HCOOH", "formula": "CH₂O₂", "bonded_neighbours_Å": {"H1": "O2 0.97"}, "bader_charges_e": {"H1": 0.59, "O4": -1.21}}, {"state": "HF", "formula": "HF", "bonded_neighbours_Å": {"H1": "F2 0.92"}, "bader_charges_e": {"H1": 0.72, "F2": -0.72}}]}, "notes_on_the_results": {"doubts": ["The slab is undoped, so the field of the crystal's spontaneous polarisation isn't screened by carriers. Its lowest empty level lies at its back, which narrows its gap and can take an adsorbate's electron."]}, "run_times": ["r²SCAN+rVV10 relaxation in our DFT code, with the learned potential PET-MAD choosing the steps, 5 runs (152 to 155 atoms): 85 to 175 s each on 16 vCPUs (AMD EPYC, Intel Xeon).", "r²SCAN+rVV10 single point in our DFT code, with a search for lower electronic states, 5 runs (152 to 155 atoms): 137 to 360 s each on 16 vCPUs (AMD EPYC, Intel Xeon).", "search for low forms with the learned potential PET-MAD and D3(BJ), 2 runs (152 to 155 atoms): 2,433 to 3,574 s each on 16 vCPUs (AMD EPYC, Intel Xeon).", "rev-vdW-DF2 single point in our DFT code, with a search for lower electronic states, 2 runs (152 to 155 atoms): 205 to 305 s each on 16 vCPUs (Intel Xeon).", "RPBE single point in our DFT code, with a search for lower electronic states, 2 runs (152 to 155 atoms): 108 to 114 s each on 16 vCPUs (AMD EPYC).", "HSE06-D3(BJ) single point in our DFT code, with a search for lower electronic states (152 atoms): 786 s on 16 vCPUs (AMD EPYC).", "ωB97M-V single point in our DFT code, with a search for lower electronic states (152 atoms): 5,184 s on 16 vCPUs (Intel Xeon).", "HSE06-D3(BJ) single point in our DFT code, with a search for lower electronic states (155 atoms): 27 s on one H100.", "ωB97M-V single point in our DFT code, with a search for lower electronic states (155 atoms): 77 s on one H100.", "search for a molecule's low forms with the learned potential OrbMol-v2, 2 runs (2 to 5 atoms): 11 to 16 s each on 8 vCPUs (AMD EPYC).", "r²SCAN+rVV10 relaxation of a molecule in our DFT code, with the learned potential OrbMol-v2 choosing the steps, 2 runs (2 to 5 atoms): 12 to 16 s each on 16 vCPUs (AMD EPYC).", "r²SCAN+rVV10 single point of a molecule in our DFT code, with a search for lower electronic states, 2 runs (2 to 5 atoms): 32 to 40 s each on 8 vCPUs (AMD EPYC).", "rev-vdW-DF2 single point of a molecule in our DFT code, with a search for lower electronic states, 2 runs (2 to 5 atoms): 18 to 21 s each on 8 vCPUs (AMD EPYC).", "RPBE single point of a molecule in our DFT code, with a search for lower electronic states, 2 runs (2 to 5 atoms): 9 to 13 s each on 8 vCPUs (AMD EPYC).", "HSE06-D3(BJ) single point of a molecule in our DFT code, with a search for lower electronic states, 2 runs (2 to 5 atoms): 19 to 28 s each on 8 vCPUs (AMD EPYC).", "ωB97M-V single point of a molecule in our DFT code, with a search for lower electronic states, 2 runs (2 to 5 atoms): 66 to 72 s each on 8 vCPUs (AMD EPYC)."]}